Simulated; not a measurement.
{"formula": "Cd3BeSe4", "space_group": "P-43m", "property": "band gap", "method": {"name": "HSE06, without phonons or spin–orbit coupling, but for the values that name the coupling", "program": "dft", "known_error": "In our tests on 150 semiconductors to which it gave 1 to 4 eV, HSE06 missed the measured gap by 0.3 eV on average, and was up to about 1 eV too narrow in ionic ones."}, "notes": ["The change that spin–orbit coupling makes to the gap is from HSE06 made self-consistent with it.", "In our tests on 16 gaps under 4 eV, HSE06 with the coupling was 0.2 eV narrower than measured on average, and it can be 1 eV narrower in an ionic crystal."], "values": {"band_gap_eV": 2.12, "gap_type": "direct", "valence_top_at": "Γ", "conduction_bottom_at": "Γ", "least_direct_gap_eV": 2.12, "band_gap_with_spin_orbit_eV": 1.98, "least_direct_gap_with_spin_orbit_eV": 1.98}, "structure": {"cell": {"a": 5.855}, "sites": [["Cd", "3c", 0, 0.5, 0.5], ["Be", "1a", 0, 0, 0], ["Se", "4e", 0.2238, 0.2238, 0.2238]], "relaxed_in": "r²SCAN+rVV10", "starting_structure": "a calculated one from the Alexandria database"}, "ground_state": {"method": "r²SCAN+rVV10", "program": "dft", "energy_above_hull_meV_per_atom": 37, "band_gap_eV": 1.63, "magnetic_order": "none"}, "run_times": {"this_property": ["HSE06 single point with band energies (8 atoms, 54 k-points, bands at 1 k-point): 20 s on 16 vCPUs (AMD EPYC).", "r²SCAN+SOC single point with band energies (8 atoms, 32 k-points, with a search for the band edges over many further k-points): 9 s on 16 vCPUs (AMD EPYC).", "HSE06+SOC single point (8 atoms, 54 k-points): 69 s on 16 vCPUs (AMD EPYC).", "r²SCAN single point, 2 runs (8 atoms): 6 s (54 k-points) and 11 s (256 k-points) on 4 vCPUs (AMD EPYC).", "r²SCAN single point with band energies, 2 runs (8 atoms, 54 k-points): 7 s (bands at 6 k-points) and 8 s (bands at 19 k-points) on 4 vCPUs (AMD EPYC).", "Together these used 28 vCPU-minutes."]}}